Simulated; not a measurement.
{"formula": "KVH2Cl8", "space_group": "P-1", "property": "lattice thermal conductivity", "of": {"temperature_K": 300}, "method": {"name": "the phonons' Boltzmann equation with three-phonon, four-phonon and isotope scattering, and wave-like tunnelling between branches, on forces from r²SCAN+rVV10", "program": "The DFT code, phono3py 4.13 and FourPhonon 1.3, with our own scripts for the force constants", "known_error": "In our tests near 300 K, some in PBEsol, crystals that were too anharmonic for this method or had imaginary modes came out at 0.3 to 4 times the measured value."}, "notes": ["The crystal is taken as perfectly ordered, and any mixing of its elements on one kind of site, as in a solid solution, would usually lower the conductivity, and greatly if their masses differ widely.", "An element's sites are numbered in the order in which the structure lists them.", "Wavevectors q are in the reciprocal axes of the conventional cell."], "caution": "Some of these results are doubtful; see the notes after them.", "values": {"conductivity_W_per_m_K": null}, "structure": {"cell": {"a": 5.943, "b": 6.052, "c": 8.54, "alpha": 75.2, "beta": 80.02, "gamma": 77}, "sites": [["K", "1a", 0, 0, 0], ["V", "1b", 0, 0, 0.5], ["H", "2i", 0.4585, 0.7115, 0.2748], ["Cl", "2i", 0.142, 0.2184, 0.2603], ["Cl", "2i", 0.0841, 0.2418, 0.634], ["Cl", "2i", 0.3561, 0.7749, 0.5252], ["Cl", "2i", 0.5114, 0.6969, 0.1222]], "relaxed_in": "r²SCAN+rVV10", "starting_structure": "a calculated one from the Alexandria database"}, "ground_state": {"method": "r²SCAN+rVV10", "program": "dft", "energy_above_hull_meV_per_atom": 36, "magnetic_order": "none"}, "notes_on_the_results": {"notes": ["The conductivity isn't settled, since at 300 K the calculated widths of its phonons are on average 35.9% of their frequencies, counting none as over 100%, and we trust this perturbation theory only up to 8%. Without four-phonon scattering, whose calculated rates are unsure once they are so high, the mean width would be 16.6%. The fitted force constants give no imaginary phonon.", "Much of the heat would pass by tunnelling between modes, which this method overestimates in a crystal of weakly bound layers, chains or molecules. The solution itself came to 0.83 W/(m K), as a mean over directions. That and the figures below may be far off, and count as no values. In our tests, crystals that were too anharmonic mostly came out at 0.4 to 0.9 times their measured conductivities, but CuI at 4 times. The force constants were fitted to the forces in 142 randomly displaced supercells, with Born charges found by perturbation theory with r²SCAN.", "By direction, the solution came to 0.33 W/(m K) along a, 0.40 along b and 1.80 along c, and its principal values are 0.29, 0.34 and 1.87. The lowest lies 19° from b. The lowest isn't settled, since much of it is tunnelling between modes, which this method overestimates across weakly bound layers or chains.", "The heat capacity is 1.50 MJ/(m³ K). In displacements as large as classical thermal motion's, the cubic forces are 26% of the harmonic ones. The strongest bonds set that figure, which says little of a loosely held atom. Over all the modes, most of which carry little heat, the phonons' widths are on average 35.9% of their frequencies, and would be 16.6% without four-phonon scattering. Four-phonon collisions make 34% of the scattering of those that carry the heat.", "Half of the heat is carried by phonons below 25 cm⁻¹, and nine tenths below 134, in a spectrum that reaches 2593 and whose widest gap runs from 484 to 2569. Half is carried by free paths of over 1.5 nm, in modes that hold 0.93% of the heat capacity. Half is carried by phonons that are faster than 1.7 km/s, and half by those that live longer than 0.96 ps. These medians follow whichever modes still carry the heat, so more scattering can raise them.", "By frequency, in steps of 20 cm⁻¹ from zero, the shares of the heat are 35, 31, 11, 4, 2, 3, 4, 3, 0 and 1%, with 4% above 200. By branch, counted from the lowest at each wavevector, the first 6 carry 24, 24, 21, 5, 2 and 2%, and the other 30 together 22%.", "These are the 8 modes with the largest shares of the heat on this mesh of 693 wavevectors, each with its number of equivalent wavevectors, its frequency, speed and lifetime, and their joint share: branch 3 at q = (0, 0, 1/7), ×2, 23 cm⁻¹, 3.7 km/s, 4.2 ps, 3.9%; branch 1 at q = (1/11, 0, 0), ×2, 5 cm⁻¹, 2.0 km/s, 13 ps, 3.0%; branch 3 at q = (1/11, 0, 0), ×2, 17 cm⁻¹, 3.2 km/s, 4.0 ps, 2.4%; branch 2 at q = (0, 1/9, 0), ×2, 9 cm⁻¹, 1.6 km/s, 11 ps, 2.0%; branch 3 at q = (1/11, 0, 1/7), ×2, 22 cm⁻¹, 3.1 km/s, 2.7 ps, 1.5%; branch 3 at q = (0, 1/9, 0), ×2, 20 cm⁻¹, 2.7 km/s, 2.7 ps, 1.4%; branch 1 at q = (1/11, 1/9, 0), ×2, 13 cm⁻¹, 2.0 km/s, 5.6 ps, 1.4%; branch 3 at q = (1/11, 1/9, 0), ×2, 20 cm⁻¹, 2.7 km/s, 2.9 ps, 1.3%. The modes nearest Γ also stand for the longer waves that the mesh misses, so their shares, and those of the lowest frequencies, depend on the mesh. The four-phonon rates are sampled at random, so the lifetime and share of a mode that is scattered mostly that way can be far off.", "It would be 9% higher without four-phonon scattering, the same with one isotope of each element, and the same by relaxation times. Tunnelling between modes gives 86% of it, or 0.72 W/(m K), which is left out of the shares of the heat above. In grains of 100 nm, whose walls scatter every phonon, it is 0.82 W/(m K), or 99% as much. That includes 0.72 W/(m K) of tunnelling, which was calculated again with the walls' scattering added to the modes' widths. Of the heat in those grains, tunnelling aside, half is carried below 26 cm⁻¹ and nine tenths below 134, and the lowest three branches carry 67%. Tunnelling isn't calculated again for the mean values without four-phonon scattering and with one isotope of each element, but is held at 0.72 W/(m K).", "By the fitted force constants, the lowest optical mode at Γ is 32 cm⁻¹, with 65% of its kinetic energy on K and 30% on Cl (13% on Cl4); and the lowest mode of the waves that double the cell, at q = (0, 1/2, 0), is 13 cm⁻¹, with 62% of its kinetic energy on Cl (22% on Cl4 and 15% on Cl3) and 28% on K. Under 40 cm⁻¹ the fit can be off by tens of cm⁻¹, and can hide a weak instability. A mode can be low because its atoms are heavy, so these shares needn't show which atom is held most loosely.", "At 300 K its phonons are strongly damped. Heat then also shifts their frequencies, which is left out, and can change the value by a third or more. The widths and the four-phonon share may be too high, and the conductivity too low, since the crystal has stiff bonds, with phonons up to 2593 cm⁻¹, and where such bonds swing, as in a molecular ion, this method can overstate four-phonon scattering. Hydrogen's zero-point motion is large, and its effect on the force constants is left out. In our test, r²SCAN gave LiH 1.5 times its measured conductivity, and NaH 3 times a pressed pellet's.", "In its harmonic spectrum, by frozen waves, a mode at Γ or on the zone's boundary is too soft, beside the calculation's noise, to be sure of its frequency or that it's real.", "The remaining notes are on the crystal's structure and ground state.", "At its size, the gap in r²SCAN+rVV10 is typically 20 to 40% too narrow, by our tests, and can be under half the real one."]}, "run_times": {"this_property": ["Drawing of randomly displaced supercells: 1 s on 4 vCPUs (AMD EPYC).", "r²SCAN+rVV10 single point, 146 runs: from 4 s (48 atoms, 6 k-points) to 33 s (60 atoms, 6 k-points) on 16 vCPUs, summing to 27 min.", "r²SCAN DFPT permittivity and Born charges with their ground state (12 atoms, 90 k-points, further k-points of its own for the field's response): 1.8 min on 16 vCPUs (Intel Xeon).", "phono3py and FourPhonon, phonon Boltzmann transport with three-phonon scattering and randomly sampled four-phonon processes, after a fit of force constants to given forces (12 atoms, 693 three-phonon q-points): 7.0 min on 16 vCPUs (Intel Xeon).", "Together these used 9.5 vCPU-hours."]}}